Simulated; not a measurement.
{"formula": "TaNb6Mo3", "space_group": "P2_1/m", "property": "Bader charges", "method": {"name": "r²SCAN, with Bader's analysis of the density", "program": "our DFT code", "known_error": "In our tests on over 100 crystals, our DFT code's and VASP's mean charges of an element differed by 0.01 e in the median, and by about 0.3 e at most, in perchlorates, where our DFT code's match a calculation with all the electrons."}, "notes": ["Sites are numbered by element in the order of the structure's list, and are given only where an element's atoms differ by 0.05 e or more.", "A Bader charge is not an oxidation state: in a salt it's usually smaller, and in an alloy it also counts how the atoms share the space.", "Our own script averages the atoms' charges, and gives any maximum of the density on a bond between two like atoms of a non-metal or metalloid to those atoms.", "Electrons between the atoms, as in an electride, count as an atom's unless the density has a maximum there.", "The values leave out spin–orbit coupling."], "structure": {"cell": {"a": 7.962, "b": 4.571, "c": 9.79, "beta": 105.21}, "sites": [["Ta", "2e", 0.0486, 0.25, 0.4031], ["Nb", "2e", 0.1614, 0.25, 0.7059], ["Nb", "2e", 0.3552, 0.25, 0.2985], ["Nb", "2e", 0.5488, 0.25, 0.9022], ["Nb", "2e", 0.7398, 0.25, 0.4959], ["Nb", "2e", 0.8526, 0.25, 0.7959], ["Nb", "2e", 0.9445, 0.25, 0.0972], ["Mo", "2e", 0.2499, 0.25, 0.0012], ["Mo", "2e", 0.4501, 0.25, 0.6004], ["Mo", "2e", 0.6496, 0.25, 0.199]], "relaxed_in": "r²SCAN", "starting_structure": "a calculated one from the Alexandria database"}, "values": {"mean_charges_e": {"Ta": -0.1, "Nb": 0.33, "Mo": -0.62}, "charges_of_unlike_sites_e": {"Nb1": 0.33, "Nb2": 0.38, "Nb3": 0.51, "Nb4": 0.31, "Nb5": 0.11, "Nb6": 0.32, "Mo1": -0.69, "Mo2": -0.59, "Mo3": -0.58}, "mean_basin_volumes_Å3": {"Ta": 18.6, "Nb": 16.2, "Mo": 18.7}}, "ground_state": {"method": "r²SCAN", "program": "our DFT code", "energy_above_hull_meV_per_atom": 21, "magnetic_order": "none"}, "run_times": {"this_property": ["Our DFT code, r²SCAN single point with Bader charges (20 atoms, 270 k-points): 34 s on 16 vCPUs (AMD EPYC)."]}}